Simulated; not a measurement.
{"formula": "Fe4Rh5In", "space_group": "P4/mmm", "property": "magnetocrystalline anisotropy and orbital moments", "method": {"name": "r²SCAN with spin–orbit coupling, in the projected form, by second variation, summed by tetrahedra", "program": "dft", "known_error": "On 20 ferromagnetic metals in our tests, given their measured structures and orders, it had the measured easy direction for 16 and the anisotropy constant within a factor of two for 10, but another order can reverse its sign. r²SCAN has no unique form for spins that can tilt. On 60 random magnets with small cells, in the DFT code but with smearing, older PAW data and coarser k-meshes, the spin–orbit part in its multicollinear form, which we trust less, differed from the projected form's by a median of 21%, and had the other sign for 6. In the projected form, second variation came within 10% of self-consistent runs for 56 of the 58 of those that had both."}, "notes": ["In the calculated order, spins are parallel out to 6.01 Å, and opposed in all of the Fe2–Fe2 pairs at 6.56 Å and in none of the Fe1–Fe1 pairs at 6.71 Å. An element's sites are numbered as they come in the structure. The real crystal's pattern can be another.", "The anisotropy is for 0 K, and includes the dipolar energy. We haven't tested the orbital moments against measurements.", "The remaining notes are on the crystal's structure and ground state.", "r²SCAN puts the magnetic metals Cr, Fe and Co too low in energy beside many of their compounds, so one that has been made can seem unstable, most of all where that element is among its competing phases.", "r²SCAN can give a metal moments that are too large, or that the real one lacks, and can choose the wrong order."], "caution": "The crystal's structure or ground state is in some doubt; see the notes after the results.", "structure": {"cell": {"a": 3.004, "c": 15.577}, "sites": [["Fe", "2g", 0, 0, 0.096], ["Fe", "2g", 0, 0, 0.2893], ["Rh", "1c", 0.5, 0.5, 0], ["Rh", "2h", 0.5, 0.5, 0.1913], ["Rh", "2h", 0.5, 0.5, 0.3801], ["In", "1b", 0, 0, 0.5]], "relaxed_in": "r²SCAN", "starting_structure": "a calculated one from the Alexandria database"}, "values": {"anisotropy_constant_MJ_per_m3": -0.75, "anisotropy_energy_meV_per_magnetic_atom": -0.17, "easy_plane_at_right_angles_to": "c", "direction_is_clear_of_the_k_point_error": true, "orbital_moments_μB": {"spins along c": {"Fe1": 0.064, "Fe2": 0.064, "Rh1": 0.068, "Rh2": 0.067, "Rh3": 0.048}, "spins along a": {"Fe1": 0.067, "Fe2": 0.057, "Rh1": 0.067, "Rh2": 0.068, "Rh3": 0.046}}}, "ground_state": {"method": "r²SCAN", "program": "dft", "energy_above_hull_meV_per_atom": 3, "magnetic_order": "antiferromagnetic"}, "notes_on_the_results": {"notes": ["Spin–orbit coupling is added to the collinear state by second variation. In r²SCAN the spin moments within atomic spheres are Fe1 ±3.44, Fe2 ±3.43, Rh1 ±1.11, Rh2 ±1.11, Rh3 ±0.71 μB. The magnetic atoms are taken to be those of Fe1 and Fe2.", "The spins lie in the plane at right angles to c. Along c they cost 0.165 meV per magnetic atom more, so K = −0.75 MJ/m³, to within about 0.08 from the k-points and how they are summed.", "In meV per magnetic atom, the energy along a less that along c is made of +0.077 from spin–orbit coupling in second variation with smearing, −0.004 from removing the smearing and −0.238 from the dipolar fields between the atoms (without a sample's shape). Half the change in each element's spin–orbit energy is Fe +0.065, Rh −0.035, In +0.045. That splits what two elements cause together equally between them, and would add up to the first part if second order were exact.", "Orbital moments are means over a site's atoms, projected on orthogonalised (Löwdin) atomic orbitals, in second variation, and positive where parallel to the atom's spin.", "The dipolar part is summed over the spin density of the run without spin–orbit coupling. It leaves out each atom's field on itself, taking an atom to be all the points that lie nearest to it.", "In its projected form, r²SCAN sees the spin density only along the direction that is being tested, so a tilt of the spins away from that direction has no exchange field.", "The finest k-mesh has 1,296 points. The directions' energies are summed on it by tetrahedra, which have no smearing but converge more slowly with the k-mesh. The density, the spin and orbital moments and the elements' shares have a Gaussian smearing of 0.1 eV. The PAW data and the cutoff, of 561 eV, are the defaults of the DFT code.", "The remaining notes are on the crystal's structure and ground state.", "The ground state leaves out spin–orbit coupling, which is strong on Rh, and can change or remove the moments, and with them the order and any gap."]}, "run_times": {"this_property": ["r²SCAN single point (20 atoms, 162 k-points, spin-polarised): 35 s on 8 vCPUs (Intel Xeon).", "NumPy and SciPy, dipolar sum over the spin density: 9 s on 8 vCPUs (Intel Xeon).", "r²SCAN single point with force-theorem magnetic anisotropy, continued from the converged state, 2 runs (20 atoms, 162 k-points, spin-polarised): 3.1 min and 7.6 min (1,296-point k-mesh for the non-self-consistent bands) on 8 vCPUs (Intel Xeon).", "Together these used 91 vCPU-minutes."]}}